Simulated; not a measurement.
{"formula": "RhF3", "space_group": "R-3c", "property": "point defect", "of": {"defect": "interstitial F"}, "method": {"name": "HSE06 supercell at one k-point, with the atoms held where r²SCAN left them after a search in PBEsol, and corrected for its size", "program": "VASP 6.6.1, with our DFT code for the band gap and the permittivities, and pydefect 0.10.1 for the correction", "known_error": "This sort of defect wasn't checked systematically, but donors' levels deeper than 0.1 eV were 0.3 eV from measured ones on average, and anion vacancies' 0.5 eV."}, "notes": ["Charges from +1 to −1 were calculated, in a supercell of 64 atoms whose images lie 9.8 Å apart. There, at one mean-value k-point, away from Γ, VASP relaxed ten defect structures with PBEsol, and then, with r²SCAN, the best at each charge that the defect held. A relaxation stops, often at its first step in the second functional, once it is predicted to gain under 4 meV more in the first or 8 meV in the second, and that gain is counted. One that runs out of steps may have up to 50 meV left. The size correction (after Kumagai and Oba) uses a static permittivity of 6.4 to 7.3 by axis.", "Each charge's spin was chosen at a k-point that splits degenerate levels, and in PBEsol unless another came close there, so a higher one may be the true one. Only the nearest neighbours are listed, so longer bonds may be left out.", "In such a compound of Rh, HSE06's gap may be too wide as well as too narrow, and the levels' depths err with it.", "The remaining notes are on the crystal's structure and ground state.", "In our tests on compounds of Rh, Ir, Pd, Pt or Au with oxygen or a halogen, the gap in r²SCAN was typically 30 to 50% narrower than HSE06's, which may itself be too wide."], "caution": "Some of these results are doubtful; see the notes after them.", "structure": {"cell": {"a": 4.884, "c": 13.603}, "sites": [["Rh", "6b", 0, 0, 0], ["F", "18e", 0.3344, 0, 0.25]], "relaxed_in": "r²SCAN", "starting_structure": "a measured one from the Crystallography Open Database"}, "values": {"host_band_gap_eV": 3.15, "stable_charges": [0, -1], "transition_levels": [{"charges": "0/-1", "above_valence_band_eV": 1.54, "below_conduction_band_eV": 1.6}]}, "ground_state": {"method": "r²SCAN", "program": "our DFT code", "energy_above_hull_meV_per_atom": 0, "magnetic_order": "none"}, "notes_on_the_results": {"notes": ["VASP then ran HSE06 on four of the defect's structures and on the perfect cell, with the atoms held. Those are the states that were stable in r²SCAN or might become so, and the hybrid hasn't tested any other charge. The valence-band top is the perfect cell's highest level, moved by r²SCAN's step from its k-point to the true top, and the gap of 3.1 eV is HSE06's by our DFT code.", "As the Fermi level rises through the gap, the defect's charge goes from 0 to −1. (0/−1) lies 1.54 eV above the valence-band top and 1.60 eV below the conduction-band bottom. No positive state was found to be stable in the gap (though the crossing (+1/0) lies only 0.06 eV inside the valence band).", "Counting from the valence-band top, the study from r²SCAN's energies, in the same gap, has (+1/0) at 0.80 eV; (0/−1) at 2.11 eV.", "At a charge of −1, it has 2 Rh at 1.95 to 2.01 Å and 3 F at 2.20 to 2.30 Å, and one F atom has moved 1.0 Å away from it. At a charge of 0, with one unpaired electron and 67% of the atoms' spin on two Rh, it has 1 Rh at 1.88 Å and 2 F at 2.19 to 2.25 Å, and one F atom has moved 0.9 Å away from it.", "At a charge of +1, HSE06 leaves a force of 1.2 eV/Å, net of any in the perfect cell, on an atom of a localised state that misses being stable by 0.06 eV, so that state might gain up to some tenths of an eV by relaxing."]}, "run_times": {"this_property": ["Our DFT code, r²SCAN single point (8 atoms, 100 k-points): 7 s on 4 vCPUs (AMD EPYC).", "Our DFT code, HSE06 single point with band energies (8 atoms, 196 k-points, bands at 3 k-points): 42 s on 16 vCPUs (AMD EPYC).", "Our DFT code, r²SCAN single point with band energies (8 atoms, 6×6×6 k-mesh, bands at 4 k-points): 7 s on 4 vCPUs (AMD EPYC).", "Our DFT code, r²SCAN DFPT Γ-point phonons, permittivity and Born charges with their ground state (8 atoms, 196 k-points, further k-points of its own for the field's response): 19 s on 16 vCPUs (AMD EPYC).", "pydefect, finite-size charge corrections, 22 runs: 2 to 4 s each on 4 vCPUs, summing to 50 s.", "Its runs, timed or not, include those on the perfect crystal, and the semilocal search for the defect's structures."]}}